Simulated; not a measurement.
{"formula": "Er2ZnS4", "space_group": "Pnma", "property": "shifts of the vibrations at Γ with pressure", "method": {"name": "harmonic modes at Γ, from force constants by perturbation theory in r²SCAN, in cells with 2% less and more volume, with the shape and atoms relaxed", "program": "Our DFT code, with our own scripts for the modes and their slopes", "known_error": "In our tests on 14 insulators without moments, half of 62 measured slopes, all under 10 cm⁻¹ per GPa, were met within 0.4, and nine in ten within 1.1."}, "notes": ["A Grüneisen parameter is −d ln ν/d ln V, and a slope is that times the frequency over the bulk modulus, both at zero pressure and 0 K.", "Under 50 cm⁻¹ neither a Grüneisen parameter nor a slope counts as a value, since a small error in the forces can change them much.", "In our tests, two codes' Grüneisen parameters differed by up to 0.15 for lines above 170 cm⁻¹, and mostly by up to 0.4 for those from 90 to 150, and none under 90 was compared. For a line near 90 cm⁻¹ that pressure softens fast, they were −5.9 and −4.4.", "Polar modes are taken at their transverse frequencies.", "Our tests of these vibrations against measurement had no crystal with a partly filled 4f shell in the core.", "The remaining notes are on the crystal's structure and ground state.", "Er is calculated as trivalent, with its 4f electrons held in the core, so their moment and levels are left out. Its PAW file is pslibrary's, regenerated with an added f projector that was set by agreement with VASP.", "The gap in r²SCAN is usually too narrow, but the 4f levels that are left out, above all Pr's and Tb's, can really lie inside a wide gap, and make the real one narrower still."], "caution": "The crystal's structure or ground state is in some doubt; see the notes after the results.", "values": {"highest_mode_slope_cm-1_per_GPa": 6.8, "highest_mode_gruneisen_parameter": 1.35, "least_gruneisen_parameter_of_modes_from_50_cm-1": -1.2, "modes": [{"frequency_cm-1": 40, "symmetry": "Au", "allowed_in": "neither Raman nor infrared", "gruneisen_parameter": null, "slope_cm-1_per_GPa": null, "kinetic_energy_and_motion": "Er 79%, S 17%"}, {"frequency_cm-1": 49, "symmetry": "B3g", "allowed_in": "Raman", "gruneisen_parameter": null, "slope_cm-1_per_GPa": null, "kinetic_energy_and_motion": "Er 80%"}, {"frequency_cm-1": 51, "symmetry": "B3u", "allowed_in": "infrared", "gruneisen_parameter": -0.4, "slope_cm-1_per_GPa": -0.2, "kinetic_energy_and_motion": "Er 69%, S 18%"}, {"frequency_cm-1": 54, "symmetry": "B2u", "allowed_in": "infrared", "gruneisen_parameter": -1.2, "slope_cm-1_per_GPa": -0.9, "kinetic_energy_and_motion": "Er 81%"}, {"frequency_cm-1": 56, "symmetry": "Ag", "allowed_in": "Raman", "gruneisen_parameter": 0.4, "slope_cm-1_per_GPa": 0.3, "kinetic_energy_and_motion": "Er 86%"}, {"frequency_cm-1": 59, "symmetry": "Au", "allowed_in": "neither Raman nor infrared", "gruneisen_parameter": -0.8, "slope_cm-1_per_GPa": -0.6, "kinetic_energy_and_motion": "Er 66%, S 18%, Zn 17%"}, {"frequency_cm-1": 64, "symmetry": "Au", "allowed_in": "neither Raman nor infrared", "gruneisen_parameter": -0.2, "slope_cm-1_per_GPa": -0.2, "kinetic_energy_and_motion": "Er 86%"}, {"frequency_cm-1": 64, "symmetry": "B2u", "allowed_in": "infrared", "gruneisen_parameter": -0.9, "slope_cm-1_per_GPa": -0.8, "kinetic_energy_and_motion": "Er 83%"}, {"frequency_cm-1": 70, "symmetry": "B1u", "allowed_in": "infrared", "gruneisen_parameter": 0.4, "slope_cm-1_per_GPa": 0.4, "kinetic_energy_and_motion": "Er 87%"}, {"frequency_cm-1": 74, "symmetry": "B1u", "allowed_in": "infrared", "gruneisen_parameter": -0.4, "slope_cm-1_per_GPa": -0.4, "kinetic_energy_and_motion": "Er 56%, Zn 31%"}, {"frequency_cm-1": 76, "symmetry": "B2g", "allowed_in": "Raman", "gruneisen_parameter": -0.5, "slope_cm-1_per_GPa": -0.5, "kinetic_energy_and_motion": "Zn 45%, Er 41%"}, {"frequency_cm-1": 77, "symmetry": "Ag", "allowed_in": "Raman", "gruneisen_parameter": -0.1, "slope_cm-1_per_GPa": -0.1, "kinetic_energy_and_motion": "Zn 43%, Er 40%, S 16%"}, {"frequency_cm-1": 78, "symmetry": "B2u", "allowed_in": "infrared", "gruneisen_parameter": 0.4, "slope_cm-1_per_GPa": 0.5, "kinetic_energy_and_motion": "Er 80%"}, {"frequency_cm-1": 79, "symmetry": "Au", "allowed_in": "neither Raman nor infrared", "gruneisen_parameter": -0.1, "slope_cm-1_per_GPa": -0.1, "kinetic_energy_and_motion": "Er 50%, Zn 38%"}, {"frequency_cm-1": 79, "symmetry": "B1g", "allowed_in": "Raman", "gruneisen_parameter": -0.3, "slope_cm-1_per_GPa": -0.3, "kinetic_energy_and_motion": "Zn 57%, Er 28%, S 16%"}, {"frequency_cm-1": 83, "symmetry": "B3u", "allowed_in": "infrared", "gruneisen_parameter": 0.6, "slope_cm-1_per_GPa": 0.7, "kinetic_energy_and_motion": "Er 64%, Zn 26%"}, {"frequency_cm-1": 87, "symmetry": "B1u", "allowed_in": "infrared", "gruneisen_parameter": 0.1, "slope_cm-1_per_GPa": 0.1, "kinetic_energy_and_motion": "Er 81%"}, {"frequency_cm-1": 88, "symmetry": "B3u", "allowed_in": "infrared", "gruneisen_parameter": 0.4, "slope_cm-1_per_GPa": 0.4, "kinetic_energy_and_motion": "Er 45%, Zn 42%"}, {"frequency_cm-1": 97, "symmetry": "B1u", "allowed_in": "infrared", "gruneisen_parameter": 0.9, "slope_cm-1_per_GPa": 1.2, "kinetic_energy_and_motion": "Er 47%, Zn 34%, S 19%"}, {"frequency_cm-1": 100, "symmetry": "B3g", "allowed_in": "Raman", "gruneisen_parameter": 0.2, "slope_cm-1_per_GPa": 0.2, "kinetic_energy_and_motion": "Zn 67%, S 20%"}, {"frequency_cm-1": 101, "symmetry": "B2g", "allowed_in": "Raman", "gruneisen_parameter": 0.9, "slope_cm-1_per_GPa": 1.2, "kinetic_energy_and_motion": "Er 54%, Zn 25%, S 21%"}, {"frequency_cm-1": 105, "symmetry": "Ag", "allowed_in": "Raman", "gruneisen_parameter": 0.6, "slope_cm-1_per_GPa": 0.8, "kinetic_energy_and_motion": "Er 45%, Zn 37%, S 18%"}, {"frequency_cm-1": 111, "symmetry": "B2u", "allowed_in": "infrared", "gruneisen_parameter": 0.5, "slope_cm-1_per_GPa": 0.8, "kinetic_energy_and_motion": "Er 48%, Zn 39%"}, {"frequency_cm-1": 121, "symmetry": "B2g", "allowed_in": "Raman", "gruneisen_parameter": 0.9, "slope_cm-1_per_GPa": 1.6, "kinetic_energy_and_motion": "Er 67%, Zn 22%"}, {"frequency_cm-1": 125, "symmetry": "B1g", "allowed_in": "Raman", "gruneisen_parameter": 1.5, "slope_cm-1_per_GPa": 2.5, "kinetic_energy_and_motion": "Er 68%, Zn 16%, S 15%"}, {"frequency_cm-1": 141, "symmetry": "Ag", "allowed_in": "Raman", "gruneisen_parameter": 0.8, "slope_cm-1_per_GPa": 1.5, "kinetic_energy_and_motion": "Zn 56%, S 27%, Er 17%; shifts ZnS₄ groups"}, {"frequency_cm-1": 142, "symmetry": "B3u", "allowed_in": "infrared", "gruneisen_parameter": 1.1, "slope_cm-1_per_GPa": 2.1, "kinetic_energy_and_motion": "Er 90%"}, {"frequency_cm-1": 145, "symmetry": "B3u", "allowed_in": "infrared", "gruneisen_parameter": 1.1, "slope_cm-1_per_GPa": 2.1, "kinetic_energy_and_motion": "Er 81%"}, {"frequency_cm-1": 146, "symmetry": "Au", "allowed_in": "neither Raman nor infrared", "gruneisen_parameter": 1.5, "slope_cm-1_per_GPa": 2.9, "kinetic_energy_and_motion": "Er 80%"}, {"frequency_cm-1": 148, "symmetry": "B2g", "allowed_in": "Raman", "gruneisen_parameter": 0.9, "slope_cm-1_per_GPa": 1.9, "kinetic_energy_and_motion": "Zn 54%, Er 24%, S 22%; shifts ZnS₄ groups"}, {"frequency_cm-1": 153, "symmetry": "B1u", "allowed_in": "infrared", "gruneisen_parameter": 0.9, "slope_cm-1_per_GPa": 1.9, "kinetic_energy_and_motion": "Er 57%, Zn 29%"}, {"frequency_cm-1": 163, "symmetry": "B1u", "allowed_in": "infrared", "gruneisen_parameter": 0.9, "slope_cm-1_per_GPa": 1.9, "kinetic_energy_and_motion": "Er 70%, S 17%"}, {"frequency_cm-1": 177, "symmetry": "B3u", "allowed_in": "infrared", "gruneisen_parameter": 0.95, "slope_cm-1_per_GPa": 2.3, "kinetic_energy_and_motion": "Er 52%, Zn 32%, S 16%"}, {"frequency_cm-1": 191, "symmetry": "B3g", "allowed_in": "Raman", "gruneisen_parameter": 1.76, "slope_cm-1_per_GPa": 4.6, "kinetic_energy_and_motion": "S 95%; turns ZnS₄ groups"}, {"frequency_cm-1": 194, "symmetry": "B2u", "allowed_in": "infrared", "gruneisen_parameter": 1.9, "slope_cm-1_per_GPa": 5.0, "kinetic_energy_and_motion": "S 87%; turns ZnS₄ groups"}, {"frequency_cm-1": 196, "symmetry": "Au", "allowed_in": "neither Raman nor infrared", "gruneisen_parameter": 1.74, "slope_cm-1_per_GPa": 4.6, "kinetic_energy_and_motion": "S 87%; turns ZnS₄ groups"}, {"frequency_cm-1": 200, "symmetry": "B2u", "allowed_in": "infrared", "gruneisen_parameter": 1.31, "slope_cm-1_per_GPa": 3.5, "kinetic_energy_and_motion": "S 77%, Er 19%; stretches Er–S"}, {"frequency_cm-1": 203, "symmetry": "B3u", "allowed_in": "infrared", "gruneisen_parameter": 1.31, "slope_cm-1_per_GPa": 3.6, "kinetic_energy_and_motion": "S 67%, Zn 17%, Er 15%; stretches Er–S"}, {"frequency_cm-1": 206, "symmetry": "B1g", "allowed_in": "Raman", "gruneisen_parameter": 1.49, "slope_cm-1_per_GPa": 4.2, "kinetic_energy_and_motion": "S 98%; turns ZnS₄ groups"}, {"frequency_cm-1": 206, "symmetry": "Au", "allowed_in": "neither Raman nor infrared", "gruneisen_parameter": 1.2, "slope_cm-1_per_GPa": 3.4, "kinetic_energy_and_motion": "S 77%, Er 16%; stretches Er–S"}, {"frequency_cm-1": 209, "symmetry": "Ag", "allowed_in": "Raman", "gruneisen_parameter": 1.54, "slope_cm-1_per_GPa": 4.4, "kinetic_energy_and_motion": "S 81%; bends ZnS₄ groups"}, {"frequency_cm-1": 218, "symmetry": "B2g", "allowed_in": "Raman", "gruneisen_parameter": 1.16, "slope_cm-1_per_GPa": 3.4, "kinetic_energy_and_motion": "S 93%; turns ZnS₄ groups"}, {"frequency_cm-1": 219, "symmetry": "Ag", "allowed_in": "Raman", "gruneisen_parameter": 1.1, "slope_cm-1_per_GPa": 3.2, "kinetic_energy_and_motion": "S 90%; turns ZnS₄ groups"}, {"frequency_cm-1": 220, "symmetry": "B3g", "allowed_in": "Raman", "gruneisen_parameter": 1.01, "slope_cm-1_per_GPa": 3.0, "kinetic_energy_and_motion": "S 100%; bends ZnS₄ groups"}, {"frequency_cm-1": 220, "symmetry": "B1g", "allowed_in": "Raman", "gruneisen_parameter": 1.14, "slope_cm-1_per_GPa": 3.4, "kinetic_energy_and_motion": "S 90%; bends ZnS₄ groups"}, {"frequency_cm-1": 220, "symmetry": "Au", "allowed_in": "neither Raman nor infrared", "gruneisen_parameter": 1.34, "slope_cm-1_per_GPa": 4.0, "kinetic_energy_and_motion": "S 85%"}, {"frequency_cm-1": 221, "symmetry": "B1u", "allowed_in": "infrared", "gruneisen_parameter": 1.45, "slope_cm-1_per_GPa": 4.3, "kinetic_energy_and_motion": "S 79%; stretches Er–S"}, {"frequency_cm-1": 222, "symmetry": "B1u", "allowed_in": "infrared", "gruneisen_parameter": 1.37, "slope_cm-1_per_GPa": 4.1, "kinetic_energy_and_motion": "S 80%; stretches Er–S"}, {"frequency_cm-1": 223, "symmetry": "B3u", "allowed_in": "infrared", "gruneisen_parameter": 1.31, "slope_cm-1_per_GPa": 4.0, "kinetic_energy_and_motion": "S 86%; bends ZnS₄ groups"}, {"frequency_cm-1": 224, "symmetry": "B1u", "allowed_in": "infrared", "gruneisen_parameter": 1.31, "slope_cm-1_per_GPa": 4.0, "kinetic_energy_and_motion": "S 83%; stretches Zn–S antisymmetrically"}, {"frequency_cm-1": 224, "symmetry": "B2g", "allowed_in": "Raman", "gruneisen_parameter": 1.3, "slope_cm-1_per_GPa": 3.9, "kinetic_energy_and_motion": "S 85%"}, {"frequency_cm-1": 230, "symmetry": "B1g", "allowed_in": "Raman", "gruneisen_parameter": 1.18, "slope_cm-1_per_GPa": 3.7, "kinetic_energy_and_motion": "S 92%; turns ZnS₄ groups"}, {"frequency_cm-1": 230, "symmetry": "B2u", "allowed_in": "infrared", "gruneisen_parameter": 1.43, "slope_cm-1_per_GPa": 4.5, "kinetic_energy_and_motion": "S 86%"}, {"frequency_cm-1": 231, "symmetry": "B3u", "allowed_in": "infrared", "gruneisen_parameter": 1.26, "slope_cm-1_per_GPa": 4.0, "kinetic_energy_and_motion": "S 88%; turns ZnS₄ groups"}, {"frequency_cm-1": 234, "symmetry": "B2u", "allowed_in": "infrared", "gruneisen_parameter": 1.26, "slope_cm-1_per_GPa": 4.0, "kinetic_energy_and_motion": "S 91%; turns ZnS₄ groups"}, {"frequency_cm-1": 236, "symmetry": "Au", "allowed_in": "neither Raman nor infrared", "gruneisen_parameter": 1.35, "slope_cm-1_per_GPa": 4.3, "kinetic_energy_and_motion": "S 93%; turns ZnS₄ groups"}, {"frequency_cm-1": 236, "symmetry": "B3g", "allowed_in": "Raman", "gruneisen_parameter": 1.2, "slope_cm-1_per_GPa": 3.8, "kinetic_energy_and_motion": "S 85%"}, {"frequency_cm-1": 241, "symmetry": "B1u", "allowed_in": "infrared", "gruneisen_parameter": 1.34, "slope_cm-1_per_GPa": 4.4, "kinetic_energy_and_motion": "S 84%; bends ZnS₄ groups"}, {"frequency_cm-1": 242, "symmetry": "Ag", "allowed_in": "Raman", "gruneisen_parameter": 1.15, "slope_cm-1_per_GPa": 3.8, "kinetic_energy_and_motion": "S 77%, Zn 22%"}, {"frequency_cm-1": 248, "symmetry": "B3u", "allowed_in": "infrared", "gruneisen_parameter": 1.2, "slope_cm-1_per_GPa": 4.0, "kinetic_energy_and_motion": "S 79%, Zn 19%"}, {"frequency_cm-1": 249, "symmetry": "Ag", "allowed_in": "Raman", "gruneisen_parameter": 1.2, "slope_cm-1_per_GPa": 4.1, "kinetic_energy_and_motion": "S 96%; bends ZnS₄ groups"}, {"frequency_cm-1": 254, "symmetry": "B3g", "allowed_in": "Raman", "gruneisen_parameter": 1.43, "slope_cm-1_per_GPa": 4.9, "kinetic_energy_and_motion": "S 90%; stretches Er–S"}, {"frequency_cm-1": 258, "symmetry": "B2g", "allowed_in": "Raman", "gruneisen_parameter": 1.03, "slope_cm-1_per_GPa": 3.6, "kinetic_energy_and_motion": "S 81%, Zn 19%"}, {"frequency_cm-1": 270, "symmetry": "B1g", "allowed_in": "Raman", "gruneisen_parameter": 0.83, "slope_cm-1_per_GPa": 3.0, "kinetic_energy_and_motion": "S 93%; stretches Er–S"}, {"frequency_cm-1": 271, "symmetry": "B2g", "allowed_in": "Raman", "gruneisen_parameter": 0.95, "slope_cm-1_per_GPa": 3.5, "kinetic_energy_and_motion": "S 89%; stretches Er–S"}, {"frequency_cm-1": 276, "symmetry": "B2u", "allowed_in": "infrared", "gruneisen_parameter": 1.87, "slope_cm-1_per_GPa": 7.0, "kinetic_energy_and_motion": "S 88%; stretches Er–S"}, {"frequency_cm-1": 290, "symmetry": "Au", "allowed_in": "neither Raman nor infrared", "gruneisen_parameter": 1.72, "slope_cm-1_per_GPa": 6.8, "kinetic_energy_and_motion": "S 89%; stretches Er–S"}, {"frequency_cm-1": 292, "symmetry": "Ag", "allowed_in": "Raman", "gruneisen_parameter": 1.71, "slope_cm-1_per_GPa": 6.8, "kinetic_energy_and_motion": "S 94%; stretches Er–S"}, {"frequency_cm-1": 293, "symmetry": "B3g", "allowed_in": "Raman", "gruneisen_parameter": 1.38, "slope_cm-1_per_GPa": 5.5, "kinetic_energy_and_motion": "S 98%; stretches Er–S"}, {"frequency_cm-1": 295, "symmetry": "B1g", "allowed_in": "Raman", "gruneisen_parameter": 1.69, "slope_cm-1_per_GPa": 6.8, "kinetic_energy_and_motion": "S 95%; stretches Er–S"}, {"frequency_cm-1": 302, "symmetry": "B2g", "allowed_in": "Raman", "gruneisen_parameter": 1.69, "slope_cm-1_per_GPa": 6.9, "kinetic_energy_and_motion": "S 95%; stretches Er–S"}, {"frequency_cm-1": 310, "symmetry": "B1u", "allowed_in": "infrared", "gruneisen_parameter": 1.4, "slope_cm-1_per_GPa": 5.9, "kinetic_energy_and_motion": "S 95%; stretches Zn–S symmetrically"}, {"frequency_cm-1": 314, "symmetry": "B3u", "allowed_in": "infrared", "gruneisen_parameter": 1.52, "slope_cm-1_per_GPa": 6.5, "kinetic_energy_and_motion": "S 95%; stretches Er–S"}, {"frequency_cm-1": 327, "symmetry": "Ag", "allowed_in": "Raman", "gruneisen_parameter": 1.46, "slope_cm-1_per_GPa": 6.5, "kinetic_energy_and_motion": "S 99%; stretches Zn–S"}, {"frequency_cm-1": 328, "symmetry": "B3u", "allowed_in": "infrared", "gruneisen_parameter": 1.49, "slope_cm-1_per_GPa": 6.6, "kinetic_energy_and_motion": "S 94%; stretches Zn–S"}, {"frequency_cm-1": 333, "symmetry": "B2g", "allowed_in": "Raman", "gruneisen_parameter": 1.48, "slope_cm-1_per_GPa": 6.7, "kinetic_energy_and_motion": "S 96%; stretches Zn–S"}, {"frequency_cm-1": 339, "symmetry": "B1u", "allowed_in": "infrared", "gruneisen_parameter": 1.28, "slope_cm-1_per_GPa": 5.8, "kinetic_energy_and_motion": "S 86%; stretches Er–S"}, {"frequency_cm-1": 348, "symmetry": "B1u", "allowed_in": "infrared", "gruneisen_parameter": 1.55, "slope_cm-1_per_GPa": 7.3, "kinetic_energy_and_motion": "S 88%; stretches Zn–S antisymmetrically"}, {"frequency_cm-1": 349, "symmetry": "B3u", "allowed_in": "infrared", "gruneisen_parameter": 1.52, "slope_cm-1_per_GPa": 7.2, "kinetic_energy_and_motion": "S 89%; stretches Zn–S antisymmetrically"}, {"frequency_cm-1": 361, "symmetry": "Ag", "allowed_in": "Raman", "gruneisen_parameter": 1.43, "slope_cm-1_per_GPa": 7.0, "kinetic_energy_and_motion": "S 91%; stretches Zn–S antisymmetrically"}, {"frequency_cm-1": 372, "symmetry": "B2g", "allowed_in": "Raman", "gruneisen_parameter": 1.35, "slope_cm-1_per_GPa": 6.8, "kinetic_energy_and_motion": "S 93%; stretches Er–S"}], "bulk_modulus_GPa": 74, "percent_change_of_axes_for_1_percent_of_volume": {"a": 0.38, "b": 0.35, "c": 0.27}}, "structure": {"cell": {"a": 13.372, "b": 7.791, "c": 6.27}, "sites": [["Er", "4a", 0, 0, 0], ["Er", "4c", 0.2343, 0.25, 0.4956], ["Zn", "4c", 0.4083, 0.25, 0.9117], ["S", "4c", 0.0701, 0.25, 0.7434], ["S", "4c", 0.4098, 0.25, 0.2751], ["S", "8d", 0.1681, 0.5132, 0.2443]], "relaxed_in": "r²SCAN", "starting_structure": "a calculated one from the Materials Project"}, "ground_state": {"method": "r²SCAN", "program": "our DFT code", "energy_above_hull_meV_per_atom": 13, "magnetic_order_without_4f_moments": "none"}, "notes_on_the_results": {"notes": ["A separate calculation of its harmonic spectrum, by frozen waves, found no imaginary mode at its own wavevectors.", "The remaining notes are on the crystal's structure and ground state.", "Learned potentials relaxed some other structures of this formula and put them higher, and DFT didn't calculate them, so one may still be lower."]}, "run_times": {"this_property": ["Our DFT code, r²SCAN relaxation in a fixed cell, 6 runs (28 atoms, 72 k-points): from 18 s (1 step) to 41 s (4 steps) on 16 vCPUs (AMD EPYC), summing to 2.8 min.", "Our DFT code, r²SCAN DFPT Γ-point phonons with their ground state, 3 runs (28 atoms, 24 k-points): 16 to 24 min each on 16 vCPUs (Intel Xeon), summing to 60 min.", "Together these used 17 vCPU-hours."]}}